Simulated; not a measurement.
{"formula": "Cu2TeCl6", "space_group": "R-3", "property": "orbital make-up of the electronic states", "method": {"name": "r²SCAN+rVV10, with Löwdin's projections of the states", "program": "our DFT code", "known_error": "In our tests on 61 crystals, our DFT code and VASP agreed within 0.05 eV on a centre and 1 point on a share nine times in ten, but another choice of orbitals often changes a share by 10 to 60% of itself, and typically moves a centre by 0.1 eV, or by 0.3 for an early metal's d and 0.7 for a metal's p."}, "notes": ["Our DFT code projects the states on free atoms' orbitals, made orthogonal by Löwdin's method, and our own script averages over energy, so counts and shares are approximate.", "A shell's centre is the mean energy of the middle 80% of its filled states, over all its element's atoms, and its marks are the means around their 10% and 90% points. Its count includes its share of the bonds, so a formally empty shell has one too.", "Energies are from the valence-band top, and states are counted down to −12 eV, or −17 for Te 5s, Te 5p and Cl 3p. A shell may have gaps between its marks, so its centre is a mean and needn't be a level. Weight in a distant band can pull a mark far out, and the centre too.", "The shares of the highest filled and the lowest empty state are means over any states that are degenerate with them. Those within 0.3 eV can differ, since a flatter band nearby can outweigh that state.", "The rest of the states lies in shells that aren't named, such as most elements' outer s, or in no orbital, as between the atoms. Most metals' empty p shells aren't projected on, so their neighbours' counts and shares take in part of that weight.", "These states are calculated without spin–orbit coupling, which would split Te 5p.", "The remaining notes are on the crystal's structure and ground state.", "r²SCAN binds monovalent Cu in halides too weakly against divalent Cu and the metal, by 0.3 to 0.5 eV for each Cu atom in our tests against measurement. So it makes the real CuCl, CuBr and CuI unstable, and halides with less Cu too stable.", "r²SCAN+rVV10 puts Cu's and Ag's filled d levels too high, so such a compound's gap is typically 1 to 2 eV too narrow, and can close.", "With spin–orbit coupling a gap in r²SCAN+rVV10 is usually too narrow, so it needn't be nearer the real one than the gap without."], "values": {"filled_shells": {"Cu 3d": {"electrons_per_atom": 9.8, "centre_eV": -0.75, "lower_mark_eV": -2.9, "upper_mark_eV": -0.2}, "Te 5s": {"electrons_per_atom": 1.9, "centre_eV": -11.22, "lower_mark_eV": -16.4, "upper_mark_eV": -2.1}, "Te 5p": {"electrons_per_atom": 2.7, "centre_eV": null, "lower_mark_eV": null, "upper_mark_eV": -2.5}, "Cl 3p": {"electrons_per_atom": 5.4, "centre_eV": -3.72, "lower_mark_eV": -5.8, "upper_mark_eV": -1.6}}, "shares_within_0.3_eV_of_the_valence_band_top_percent": {"Cu 3d": 73, "Cl 3p": 24, "Te 5s": 1, "Te 5p": 1, "the rest": 2}, "shares_within_0.3_eV_of_the_conduction_band_bottom_percent": {"Te 5p": 52, "Cl 3p": 35, "Cu 3d": 2, "the rest": 11}, "shares_of_the_highest_filled_state_percent": {"Cu 3d": 66, "Cl 3p": 30, "Te 5s": 3, "the rest": 2}, "shares_of_the_lowest_empty_state_percent": {"Te 5p": 52, "Cl 3p": 31, "the rest": 17}}, "structure": {"cell": {"a": 6.414, "c": 17.802}, "sites": [["Cu", "6c", 0, 0, 0.2536], ["Te", "3a", 0, 0, 0], ["Cl", "18f", -0.0128, 0.324, 0.9165]], "relaxed_in": "r²SCAN+rVV10", "starting_structure": "a calculated one, made by putting other elements into a structure from the Materials Project or the Crystallography Open Database and relaxing it with the learned potential PET-OMat"}, "ground_state": {"method": "r²SCAN+rVV10", "program": "our DFT code", "energy_above_hull_meV_per_atom": 63, "magnetic_order": "none"}, "notes_on_the_results": {"notes": ["Part of Te 5p lies far down, among the s bands, which pull its lower mark down to −14.4 eV, and can pull its centre too, which comes out at −6.57 eV, so neither is given as a value."]}, "run_times": {"this_property": ["Our DFT code, r²SCAN+rVV10 single point with density of states (9 atoms, 5×5×5 k-mesh, 11×11×11 k-mesh for the density of states): 31 s on 16 vCPUs (Intel Xeon)."]}}